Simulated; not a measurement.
{"series": "the step X–H + HCl → X–Cl + H₂ (X is the site's own atom), at the dangling bonds in a stack of HfSiO₄ on Si(001)", "what_changes": "the site", "about": "These values are gathered from the members' own records, and the series may have further members that aren't given here. A pair of members is compared in the methods that have both. The methods disagree on it if two put it in opposite orders, each by more than any stated margin, and it's otherwise too close to tell if one is within that margin. Signs are counted likewise. A percentage is null where the mean size is within the margin. Agreement between methods doesn't show that they're right.", "quantities": [{"quantity": "the barrier from the start, in eV", "methods_and_checks": ["Plane-wave PAW DFT, with waves that fade out about a cutoff of 510 eV and end at 561, the one k-point (¼, ¼, ¼) and 0.01 eV of Gaussian smearing. A learned potential proposed each route, and r²SCAN and HSE06 each relaxed its ends and its elastic band, unless a member's note says otherwise. The other hybrids are single points on HSE06's path, and the other functionals on r²SCAN's. Each member has its own lowest route, so the partner atoms can differ, as well as what the series changes. A route has a start and an end. Each is this route's own local minimum, with the reactants or the products side by side, and their lowest form can lie well under it. A site alone was relaxed once from the clean stack's structure, with no search for lower forms. Against 10 measured activation energies of H₂'s reaction with dangling bonds and of the H's loss, with zero-point terms, HSE06 was 0.35 eV off on average (16% of their size). That missed our marks, but beat predicting no change between like cases. The others' mean misses were: HISS 0.36 eV (17%), r²SCAN 0.39 eV (18%). At the Si and Ge of a channel, its barriers counted from H₂ in the gas were on average 0.33 eV too low (21%), and its energies to free an H atom 0.48 eV too high (18%). Some of the measured barriers count from H₂ dissolved in the oxide, which could move that first error by 0.1 eV (6%) either way. Those are all in Si, SiGe, SiC or SiO₂, and no other material's, passivant's or step's energy was checked."], "members": [{"member": "a dangling bond on Si, backed by three Si, at H114, 0.6 Å into the Si from interface 1, the upper (001) face of Si under HfSiO₄", "HSE06": 0.45, "HISS": 0.52, "r²SCAN": 0.41, "r²SCAN+rVV10": 0.41, "RPBE": 0.31}, {"member": "a dangling bond on Si, backed by two Si and one O, at H108, 0.7 Å into the Si from interface 1, the upper (001) face of Si under HfSiO₄", "note": "In r²SCAN another route's end, with the products placed otherwise, lies 0.11 eV under this one's, so the barrier from there is that much higher. The two paths differ in whether O107–Hf172 changes, so some of the functionals' spread may come from that.", "HSE06": 0.72, "HISS": 0.83, "r²SCAN": 0.7, "r²SCAN+rVV10": 0.71, "RPBE": 0.58}], "agreement": {"margin": 0.05, "all methods": {"on_each_member's_sign": {"agree": 2, "disagree": 0}, "on_each_pair's_order": {"agree": 1, "disagree": 0}}, "HISS against HSE06": {"on_each_member's_sign": {"agree": 2, "disagree": 0}, "on_each_pair's_order": {"agree": 1, "disagree": 0}, "mean_difference": 0.09, "mean_absolute_difference_as_percent_of_the_mean_size": 15.4, "mean_absolute_difference_in_changes_between_members_as_percent_of_their_mean_size": 14.8}, "r²SCAN against HSE06": {"on_each_member's_sign": {"agree": 2, "disagree": 0}, "on_each_pair's_order": {"agree": 1, "disagree": 0}, "mean_difference": -0.03, "mean_absolute_difference_as_percent_of_the_mean_size": 5.1, "mean_absolute_difference_in_changes_between_members_as_percent_of_their_mean_size": 7.4}, "r²SCAN+rVV10 against HSE06": {"on_each_member's_sign": {"agree": 2, "disagree": 0}, "on_each_pair's_order": {"agree": 1, "disagree": 0}, "mean_difference": -0.025, "mean_absolute_difference_as_percent_of_the_mean_size": 4.3, "mean_absolute_difference_in_changes_between_members_as_percent_of_their_mean_size": 11.1}, "RPBE against HSE06": {"on_each_member's_sign": {"agree": 2, "disagree": 0}, "on_each_pair's_order": {"agree": 1, "disagree": 0}, "mean_difference": -0.14, "mean_absolute_difference_as_percent_of_the_mean_size": 23.9, "mean_absolute_difference_in_changes_between_members_as_percent_of_their_mean_size": 0.0}}}, {"quantity": "the reverse barrier, in eV", "methods_and_checks": ["Plane-wave PAW DFT, with waves that fade out about a cutoff of 510 eV and end at 561, the one k-point (¼, ¼, ¼) and 0.01 eV of Gaussian smearing. A learned potential proposed each route, and r²SCAN and HSE06 each relaxed its ends and its elastic band, unless a member's note says otherwise. The other hybrids are single points on HSE06's path, and the other functionals on r²SCAN's. Each member has its own lowest route, so the partner atoms can differ, as well as what the series changes. A route has a start and an end. Each is this route's own local minimum, with the reactants or the products side by side, and their lowest form can lie well under it. A site alone was relaxed once from the clean stack's structure, with no search for lower forms. Against 10 measured activation energies of H₂'s reaction with dangling bonds and of the H's loss, with zero-point terms, HSE06 was 0.35 eV off on average (16% of their size). That missed our marks, but beat predicting no change between like cases. The others' mean misses were: HISS 0.36 eV (17%), r²SCAN 0.39 eV (18%). At the Si and Ge of a channel, its barriers counted from H₂ in the gas were on average 0.33 eV too low (21%), and its energies to free an H atom 0.48 eV too high (18%). Some of the measured barriers count from H₂ dissolved in the oxide, which could move that first error by 0.1 eV (6%) either way. Those are all in Si, SiGe, SiC or SiO₂, and no other material's, passivant's or step's energy was checked."], "members": [{"member": "a dangling bond on Si, backed by three Si, at H114, 0.6 Å into the Si from interface 1, the upper (001) face of Si under HfSiO₄", "HSE06": 1.2, "HISS": 1.26, "r²SCAN": 1.18, "r²SCAN+rVV10": 1.18, "RPBE": 1.16}, {"member": "a dangling bond on Si, backed by two Si and one O, at H108, 0.7 Å into the Si from interface 1, the upper (001) face of Si under HfSiO₄", "note": "In r²SCAN another route's end, with the products placed otherwise, lies 0.11 eV under this one's, so the barrier from there is that much higher. The two paths differ in whether O107–Hf172 changes, so some of the functionals' spread may come from that.", "HSE06": 1.48, "HISS": 1.63, "r²SCAN": 1.5, "r²SCAN+rVV10": 1.5, "RPBE": 1.28}], "agreement": {"margin": 0.05, "all methods": {"on_each_member's_sign": {"agree": 2, "disagree": 0}, "on_each_pair's_order": {"agree": 1, "disagree": 0}}, "HISS against HSE06": {"on_each_member's_sign": {"agree": 2, "disagree": 0}, "on_each_pair's_order": {"agree": 1, "disagree": 0}, "mean_difference": 0.105, "mean_absolute_difference_as_percent_of_the_mean_size": 7.8, "mean_absolute_difference_in_changes_between_members_as_percent_of_their_mean_size": 32.1}, "r²SCAN against HSE06": {"on_each_member's_sign": {"agree": 2, "disagree": 0}, "on_each_pair's_order": {"agree": 1, "disagree": 0}, "mean_difference": 0.0, "mean_absolute_difference_as_percent_of_the_mean_size": 1.5, "mean_absolute_difference_in_changes_between_members_as_percent_of_their_mean_size": 14.3}, "r²SCAN+rVV10 against HSE06": {"on_each_member's_sign": {"agree": 2, "disagree": 0}, "on_each_pair's_order": {"agree": 1, "disagree": 0}, "mean_difference": 0.0, "mean_absolute_difference_as_percent_of_the_mean_size": 1.5, "mean_absolute_difference_in_changes_between_members_as_percent_of_their_mean_size": 14.3}, "RPBE against HSE06": {"on_each_member's_sign": {"agree": 2, "disagree": 0}, "on_each_pair's_order": {"agree": 1, "disagree": 0}, "mean_difference": -0.12, "mean_absolute_difference_as_percent_of_the_mean_size": 9.0, "mean_absolute_difference_in_changes_between_members_as_percent_of_their_mean_size": 57.1}}}, {"quantity": "the reaction energy, in eV", "methods_and_checks": ["Plane-wave PAW DFT, with waves that fade out about a cutoff of 510 eV and end at 561, the one k-point (¼, ¼, ¼) and 0.01 eV of Gaussian smearing. A learned potential proposed each route, and r²SCAN and HSE06 each relaxed its ends and its elastic band, unless a member's note says otherwise. The other hybrids are single points on HSE06's path, and the other functionals on r²SCAN's. Each member has its own lowest route, so the partner atoms can differ, as well as what the series changes. A route has a start and an end. Each is this route's own local minimum, with the reactants or the products side by side, and their lowest form can lie well under it. A site alone was relaxed once from the clean stack's structure, with no search for lower forms. Against 10 measured activation energies of H₂'s reaction with dangling bonds and of the H's loss, with zero-point terms, HSE06 was 0.35 eV off on average (16% of their size). That missed our marks, but beat predicting no change between like cases. The others' mean misses were: HISS 0.36 eV (17%), r²SCAN 0.39 eV (18%). At the Si and Ge of a channel, its barriers counted from H₂ in the gas were on average 0.33 eV too low (21%), and its energies to free an H atom 0.48 eV too high (18%). Some of the measured barriers count from H₂ dissolved in the oxide, which could move that first error by 0.1 eV (6%) either way. Those are all in Si, SiGe, SiC or SiO₂, and no other material's, passivant's or step's energy was checked."], "members": [{"member": "a dangling bond on Si, backed by three Si, at H114, 0.6 Å into the Si from interface 1, the upper (001) face of Si under HfSiO₄", "HSE06": -0.75, "HISS": -0.75, "r²SCAN": -0.77, "r²SCAN+rVV10": -0.77, "RPBE": -0.84}, {"member": "a dangling bond on Si, backed by two Si and one O, at H108, 0.7 Å into the Si from interface 1, the upper (001) face of Si under HfSiO₄", "note": "In r²SCAN another route's end, with the products placed otherwise, lies 0.11 eV under this one's, so the barrier from there is that much higher. The two paths differ in whether O107–Hf172 changes, so some of the functionals' spread may come from that.", "HSE06": -0.75, "HISS": -0.8, "r²SCAN": -0.8, "r²SCAN+rVV10": -0.79, "RPBE": -0.7}], "agreement": {"margin": 0.05, "all methods": {"on_each_member's_sign": {"agree": 2, "disagree": 0}, "on_each_pair's_order": {"agree": 0, "disagree": 0, "too_close_to_tell": 1}}, "HISS against HSE06": {"on_each_member's_sign": {"agree": 2, "disagree": 0}, "on_each_pair's_order": {"agree": 0, "disagree": 0, "too_close_to_tell": 1}, "mean_difference": -0.025, "mean_absolute_difference_as_percent_of_the_mean_size": 3.3, "mean_absolute_difference_in_changes_between_members_as_percent_of_their_mean_size": null}, "r²SCAN against HSE06": {"on_each_member's_sign": {"agree": 2, "disagree": 0}, "on_each_pair's_order": {"agree": 0, "disagree": 0, "too_close_to_tell": 1}, "mean_difference": -0.035, "mean_absolute_difference_as_percent_of_the_mean_size": 4.7, "mean_absolute_difference_in_changes_between_members_as_percent_of_their_mean_size": null}, "r²SCAN+rVV10 against HSE06": {"on_each_member's_sign": {"agree": 2, "disagree": 0}, "on_each_pair's_order": {"agree": 0, "disagree": 0, "too_close_to_tell": 1}, "mean_difference": -0.03, "mean_absolute_difference_as_percent_of_the_mean_size": 4.0, "mean_absolute_difference_in_changes_between_members_as_percent_of_their_mean_size": null}, "RPBE against HSE06": {"on_each_member's_sign": {"agree": 2, "disagree": 0}, "on_each_pair's_order": {"agree": 0, "disagree": 0, "too_close_to_tell": 1}, "mean_difference": -0.02, "mean_absolute_difference_as_percent_of_the_mean_size": 9.3, "mean_absolute_difference_in_changes_between_members_as_percent_of_their_mean_size": null}}}, {"quantity": "the top's height over the separated reactants, with the site neutral, any molecule in the gas and any carrier at the band edge of Si, in eV", "methods_and_checks": ["Plane-wave PAW DFT, with waves that fade out about a cutoff of 510 eV and end at 561, the one k-point (¼, ¼, ¼) and 0.01 eV of Gaussian smearing. A learned potential proposed each route, and r²SCAN and HSE06 each relaxed its ends and its elastic band, unless a member's note says otherwise. The other hybrids are single points on HSE06's path, and the other functionals on r²SCAN's. Each member has its own lowest route, so the partner atoms can differ, as well as what the series changes. A route has a start and an end. Each is this route's own local minimum, with the reactants or the products side by side, and their lowest form can lie well under it. A site alone was relaxed once from the clean stack's structure, with no search for lower forms. Against 10 measured activation energies of H₂'s reaction with dangling bonds and of the H's loss, with zero-point terms, HSE06 was 0.35 eV off on average (16% of their size). That missed our marks, but beat predicting no change between like cases. The others' mean misses were: HISS 0.36 eV (17%), r²SCAN 0.39 eV (18%). At the Si and Ge of a channel, its barriers counted from H₂ in the gas were on average 0.33 eV too low (21%), and its energies to free an H atom 0.48 eV too high (18%). Some of the measured barriers count from H₂ dissolved in the oxide, which could move that first error by 0.1 eV (6%) either way. Those are all in Si, SiGe, SiC or SiO₂, and no other material's, passivant's or step's energy was checked."], "members": [{"member": "a dangling bond on Si, backed by three Si, at H114, 0.6 Å into the Si from interface 1, the upper (001) face of Si under HfSiO₄", "HSE06": 1.47, "HISS": 1.46, "r²SCAN": 1.16, "r²SCAN+rVV10": 0.83, "RPBE": 1.97}, {"member": "a dangling bond on Si, backed by two Si and one O, at H108, 0.7 Å into the Si from interface 1, the upper (001) face of Si under HfSiO₄", "note": "In r²SCAN another route's end, with the products placed otherwise, lies 0.11 eV under this one's, so the barrier from there is that much higher. The two paths differ in whether O107–Hf172 changes, so some of the functionals' spread may come from that.", "HSE06": 1.94, "HISS": 2.0, "r²SCAN": 1.68, "r²SCAN+rVV10": 1.37, "RPBE": 2.4}], "agreement": {"margin": 0.05, "all methods": {"on_each_member's_sign": {"agree": 2, "disagree": 0}, "on_each_pair's_order": {"agree": 1, "disagree": 0}}, "HISS against HSE06": {"on_each_member's_sign": {"agree": 2, "disagree": 0}, "on_each_pair's_order": {"agree": 1, "disagree": 0}, "mean_difference": 0.025, "mean_absolute_difference_as_percent_of_the_mean_size": 2.1, "mean_absolute_difference_in_changes_between_members_as_percent_of_their_mean_size": 14.9}, "r²SCAN against HSE06": {"on_each_member's_sign": {"agree": 2, "disagree": 0}, "on_each_pair's_order": {"agree": 1, "disagree": 0}, "mean_difference": -0.285, "mean_absolute_difference_as_percent_of_the_mean_size": 16.7, "mean_absolute_difference_in_changes_between_members_as_percent_of_their_mean_size": 10.6}, "r²SCAN+rVV10 against HSE06": {"on_each_member's_sign": {"agree": 2, "disagree": 0}, "on_each_pair's_order": {"agree": 1, "disagree": 0}, "mean_difference": -0.605, "mean_absolute_difference_as_percent_of_the_mean_size": 35.5, "mean_absolute_difference_in_changes_between_members_as_percent_of_their_mean_size": 14.9}, "RPBE against HSE06": {"on_each_member's_sign": {"agree": 2, "disagree": 0}, "on_each_pair's_order": {"agree": 1, "disagree": 0}, "mean_difference": 0.48, "mean_absolute_difference_as_percent_of_the_mean_size": 28.2, "mean_absolute_difference_in_changes_between_members_as_percent_of_their_mean_size": 8.5}}}, {"quantity": "the reaction energy between the separated reactants and products, in eV", "methods_and_checks": ["Plane-wave PAW DFT, with waves that fade out about a cutoff of 510 eV and end at 561, the one k-point (¼, ¼, ¼) and 0.01 eV of Gaussian smearing. A learned potential proposed each route, and r²SCAN and HSE06 each relaxed its ends and its elastic band, unless a member's note says otherwise. The other hybrids are single points on HSE06's path, and the other functionals on r²SCAN's. Each member has its own lowest route, so the partner atoms can differ, as well as what the series changes. A route has a start and an end. Each is this route's own local minimum, with the reactants or the products side by side, and their lowest form can lie well under it. A site alone was relaxed once from the clean stack's structure, with no search for lower forms. Against 10 measured activation energies of H₂'s reaction with dangling bonds and of the H's loss, with zero-point terms, HSE06 was 0.35 eV off on average (16% of their size). That missed our marks, but beat predicting no change between like cases. The others' mean misses were: HISS 0.36 eV (17%), r²SCAN 0.39 eV (18%). At the Si and Ge of a channel, its barriers counted from H₂ in the gas were on average 0.33 eV too low (21%), and its energies to free an H atom 0.48 eV too high (18%). Some of the measured barriers count from H₂ dissolved in the oxide, which could move that first error by 0.1 eV (6%) either way. Those are all in Si, SiGe, SiC or SiO₂, and no other material's, passivant's or step's energy was checked."], "members": [{"member": "a dangling bond on Si, backed by three Si, at H114, 0.6 Å into the Si from interface 1, the upper (001) face of Si under HfSiO₄", "HSE06": 0.08, "HISS": 0.04, "r²SCAN": -0.15, "r²SCAN+rVV10": -0.37, "RPBE": 0.36}, {"member": "a dangling bond on Si, backed by two Si and one O, at H108, 0.7 Å into the Si from interface 1, the upper (001) face of Si under HfSiO₄", "note": "In r²SCAN another route's end, with the products placed otherwise, lies 0.11 eV under this one's, so the barrier from there is that much higher. The two paths differ in whether O107–Hf172 changes, so some of the functionals' spread may come from that.", "HSE06": -0.31, "HISS": -0.35, "r²SCAN": -0.51, "r²SCAN+rVV10": -0.71, "RPBE": 0.01}], "agreement": {"margin": 0.05, "all methods": {"on_each_member's_sign": {"agree": 0, "disagree": 1, "too_close_to_tell": 1}, "on_each_pair's_order": {"agree": 1, "disagree": 0}}, "HISS against HSE06": {"on_each_member's_sign": {"agree": 1, "disagree": 0, "too_close_to_tell": 1}, "on_each_pair's_order": {"agree": 1, "disagree": 0}, "mean_difference": -0.04, "mean_absolute_difference_as_percent_of_the_mean_size": 20.5, "mean_absolute_difference_in_changes_between_members_as_percent_of_their_mean_size": 0.0}, "r²SCAN against HSE06": {"on_each_member's_sign": {"agree": 1, "disagree": 1}, "on_each_pair's_order": {"agree": 1, "disagree": 0}, "mean_difference": -0.215, "mean_absolute_difference_as_percent_of_the_mean_size": 110.3, "mean_absolute_difference_in_changes_between_members_as_percent_of_their_mean_size": 7.7}, "r²SCAN+rVV10 against HSE06": {"on_each_member's_sign": {"agree": 1, "disagree": 1}, "on_each_pair's_order": {"agree": 1, "disagree": 0}, "mean_difference": -0.425, "mean_absolute_difference_as_percent_of_the_mean_size": 217.9, "mean_absolute_difference_in_changes_between_members_as_percent_of_their_mean_size": 12.8}, "RPBE against HSE06": {"on_each_member's_sign": {"agree": 1, "disagree": 0, "too_close_to_tell": 1}, "on_each_pair's_order": {"agree": 1, "disagree": 0}, "mean_difference": 0.3, "mean_absolute_difference_as_percent_of_the_mean_size": 153.8, "mean_absolute_difference_in_changes_between_members_as_percent_of_their_mean_size": 10.3}}}]}